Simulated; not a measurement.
{"formula": "Sr2PuBr6", "space_group": "C2/m", "property": "band gap", "method": {"name": "HSE06, without phonons or spin–orbit coupling", "program": "dft", "known_error": "We have no test on such magnets, and in our tests on four magnetic dioxides of actinides HSE06 missed the measured gap by 0.3 eV on average."}, "notes": ["The least direct gap is taken within one spin.", "Spin–orbit coupling, which is left out, splits the 5f bands of plutonium, and may change this gap markedly.", "HSE06 with spin–orbit coupling isn't set up here for magnets.", "Coordinates of k are in the reciprocal axes of the conventional cell.", "The remaining notes are on the crystal's structure and ground state.", "A partly filled 5f shell has several states in r²SCAN, and a calculation can end in one that is up to 0.1 eV per atom above the lowest, with another gap and another ranking of the magnetic orders. In our tests, r²SCAN put plutonium's dihalides, Pu₂Cl₅ and Pu₂Br₅ 50 to 150 meV per atom below mixtures of the metal and the trihalide. That is doubtful, since a study of the phase diagram of Pu and PuCl₃ found no lower chloride (Los Alamos report LADC-5728).", "r²SCAN puts the filled 5f levels of plutonium too high and the empty ones too low, so the real gap may be much wider than r²SCAN's, as it was by 1.5 to 2 eV in our tests of three dioxides.", "r²SCAN+rVV10 can choose the wrong magnetic order, or give one to a crystal that really has none."], "caution": "The crystal's structure or ground state is in some doubt; see the notes after the results.", "values": {"band_gap_eV": 1.42, "gap_type": "indirect", "valence_top_at": "zone-boundary point k = (0, 0, 0.5)", "conduction_bottom_at": "zone-boundary point k = (1, 0, 0)", "least_direct_gap_eV": 1.46, "least_direct_gap_at": "zone-boundary point k = (1, 0, 0)", "band_gap_with_spin_orbit_eV": null}, "structure": {"cell": {"a": 14.6, "b": 4.479, "c": 9.929, "beta": 95.83}, "sites": [["Sr", "4i", 0.3325, 0, 0.6697], ["Pu", "2a", 0, 0, 0], ["Br", "4i", 0.0256, 0, 0.305], ["Br", "4i", 0.309, 0, 0.3606], ["Br", "4i", 0.3606, 0, 0.9782]], "relaxed_in": "r²SCAN+rVV10", "starting_structure": "a calculated one from the Alexandria database"}, "ground_state": {"method": "r²SCAN+rVV10", "program": "dft", "energy_above_hull_meV_per_atom": 69, "band_gap_eV": 0.21, "band_gap_with_spin_orbit_eV": 0.0, "magnetic_order": "ferromagnetic", "kind_of_order_is_decided_in_this_method": false}, "notes_on_the_results": {"notes": ["Both edges belong to the majority spin.", "The remaining notes are on the crystal's structure and ground state.", "The ground state's moments on plutonium are the spins alone, without the orbital moments that spin–orbit coupling brings. The real moments on plutonium, and their order, may be quite different, or they may vanish.", "The magnetic order is undecided, since the lowest states are too close to rank with confidence."]}, "run_times": {"this_property": ["HSE06 single point with band energies, 2 runs (9 atoms, 30 k-points, bands at 5 k-points, spin-polarised): 4.2 to 5.2 min each on 16 vCPUs (Intel Xeon).", "PBEsol+U single point, 2 runs (9 atoms, 12 k-points, spin-polarised): 9 to 15 s each on 4 vCPUs (Intel Xeon).", "PBEsol+U search for the lowest filling of the orbitals (9 atoms, 12 k-points, spin-polarised, light settings): 23 s on 4 vCPUs (Intel Xeon).", "Together these used 2.5 vCPU-hours."]}}